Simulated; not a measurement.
{"formula": "In5Ga2Bi4", "space_group": "P-1", "property": "relaxed structure and formation energy", "method": {"name": "r²SCAN+rVV10", "program": "dft"}, "notes": ["DFT took every step of the relaxation. No distortion of lower symmetry was looked for, except any that an order of spins or orbitals brings, so the crystal may be unstable against one.", "The values with spin–orbit coupling rest on a further run, with no atom moved. All the others leave it out.", "The hull is built from a list of measured and predicted phases of these elements, in the same method. Most of those were relaxed by a learned potential and then loosely by DFT, which in a few left the potential's cell as it was.", "Without spin–orbit coupling, which lowers free atoms of Tl, Pb, Bi and Po, the cohesive energy is too high.", "The states at the Fermi level are averaged over about 0.1 eV.", "A label such as In1 counts that element's sites, in the structure's order.", "The formation energy is relative to fcc In, α-Ga and rhombohedral Bi.", "Our list of phases has no other structure of this formula, so none was compared."], "caution": "Some of these results are doubtful; see the notes after them.", "structure": {"cell": {"a": 4.538, "b": 7.207, "c": 9.55, "alpha": 93.56, "beta": 90.76, "gamma": 90.06}, "sites": [["In", "1a", 0, 0, 0], ["In", "2i", 0.4964, 0.7017, 0.062], ["In", "2i", 0.5085, 0.6946, 0.4485], ["Ga", "2i", -0.0055, 0.0554, 0.6318], ["Bi", "2i", -0.0011, 0.4504, 0.75], ["Bi", "2i", 0.5028, 0.1262, 0.2523]], "relaxed_in": "r²SCAN+rVV10", "before_relaxation": {"source": "a calculated one from the Alexandria database", "space_group": "P-1", "cell": {"a": 5.003, "b": 7.203, "c": 9.291, "alpha": 90.07, "beta": 91.55, "gamma": 97.39}, "sites": [["In", "1a", 0, 0, 0], ["In", "2i", 0.4006, 0.6822, 0.0661], ["In", "2i", 0.4203, 0.7003, 0.4499], ["Ga", "2i", 0.0291, 0.0465, 0.6372], ["Bi", "2i", 0.1095, 0.4452, 0.742], ["Bi", "2i", 0.4997, 0.114, 0.2433]]}}, "values": {"formation_energy_eV_per_atom": 0.066, "energy_above_hull_meV_per_atom": 95, "cohesive_energy_eV_per_atom": 2.61, "band_gap_eV": 0.0, "states_at_fermi_level_per_eV_per_atom": 0.32, "unenhanced_sommerfeld_coefficient_mJ_per_K2_per_mol_of_atoms": 0.76, "density_g_per_cm3": 8.25, "volume_Å3_per_atom": 28.34, "magnetic_order": "none", "formation_energy_with_spin_orbit_eV_per_atom": 0.064, "band_gap_with_spin_orbit_eV": 0.0, "states_at_fermi_level_with_spin_orbit_per_eV_per_atom": 0.36, "dimensions_of_bonding": 3, "is_polar": false, "nearest_neighbours_Å": {"Ga–Ga": 2.59, "Ga–Bi": 2.87, "In–Ga": 3.02, "In–In": 3.03}, "neighbours": {"In1": "4 In (2 at 3.19 and 2 at 3.22 Å) and 4 Bi (2 at 3.38 and 2 at 3.41 Å)", "In2": "4 In (3 at 3.07 to 3.22 and 1 at 3.69 Å) and 4 Bi (2 at 3.13, 1 at 3.32 and 1 at 3.46 Å)", "In3": "2 Ga at 3.02 and 3.03 Å, 2 In at 3.03 and 3.69 Å and 3 Bi (1 at 3.06, 1 at 3.09 and 1 at 3.10 Å)", "Ga": "1 Ga at 2.59 Å, 3 Bi (1 at 2.87, 1 at 2.88 and 1 at 3.00 Å) and 2 In at 3.02 and 3.03 Å", "Bi1": "1 Ga at 3.00 Å and 4 In (1 at 3.09, 1 at 3.10 and 2 at 3.13 Å)", "Bi2": "2 Ga at 2.87 and 2.88 Å and 5 In at 3.06 to 3.46 Å"}, "shortest_distances_of_other_pairs_Å": {"Bi–Bi": 3.8}, "lowest_mixture_of_other_formulas": [{"formula": "InBi", "space_group": "F-43m", "share_of_atoms": 0.727, "formation_energy_eV_per_atom": -0.04, "structure_is_from": "the Materials Project"}, {"formula": "Ga", "share_of_atoms": 0.182}, {"formula": "In", "share_of_atoms": 0.091}], "energy_above_that_mixture_meV_per_atom": 95}, "notes_on_the_results": {"notes": ["The crystal's relaxation moved far from the starting structure.", "Started from a learned potential's guess instead, DFT relaxes the crystal into another form, which isn't clearly lower.", "The InBi in the mixture lies 13 meV per atom below a measured form, which is in space group P4/nmm (COD 9008957).", "No moments survive from a start with parallel spins."], "on_the_method": {"known_error": "On compounds with a large volume per atom in our tests, it missed measured formation enthalpies by 0.06 eV per atom and volumes by 1.7% on average. Its competing phases and elements may have used any of our builds. Put on one zero, their energies agreed within 0.13 meV per atom in nine of ten, but about one magnetic run in fifty ended in another state."}}, "run_times": {"relaxation_and_ground_state": ["The learned potential PET-MAD, first guess at the structure, which DFT may not use (11 atoms): 16 s on 4 vCPUs (AMD EPYC).", "r²SCAN+rVV10 single point, 8 runs (11 atoms): from 8 s (108 k-points, light settings) to 23 s (308 k-points) on 16 vCPUs (Intel Xeon), summing to 2.2 min.", "r²SCAN+rVV10 relaxation, 7 runs (11 atoms): from 9 s (48 k-points, 2 steps) to 79 s (308 k-points, 7 steps) on 16 vCPUs (Intel Xeon), summing to 4.1 min.", "r²SCAN+rVV10 single point with band energies (11 atoms, 144 k-points, bands at 399 k-points): 40 s on 16 vCPUs (Intel Xeon).", "r²SCAN+rVV10 single point with density of states (11 atoms, 64 k-points, 512-point k-mesh for the density of states): 14 s on 16 vCPUs (Intel Xeon).", "r²SCAN+rVV10+SOC single point with density of states (11 atoms, 64 k-points, 512-point k-mesh for the density of states): 1.8 min on 16 vCPUs (Intel Xeon).", "Together these used 2.4 vCPU-hours."]}}